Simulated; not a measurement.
{"formula": "La2Cd3Sn3", "space_group": "Pmmm", "property": "Mössbauer parameters", "of": {"nucleus": "119Sn"}, "method": {"name": "r²SCAN", "program": "dft", "known_error": "In our tests its isomer shifts missed 27 measured ones by 0.12 mm/s on average, and its splittings were typically a quarter off, and too large for tin(II)."}, "notes": ["The parameters are for atoms at rest. Velocities are for the γ ray of 23.87 keV. The splitting has the sign of eQVzz, for the excited level's tabulated quadrupole moment Q of −132 mb (Stone, IAEA, INDC(NDS)-0833, 2021). A site's number counts its element's sites in the structure's order.", "The isomer shift is against CaSnO₃ or SnO₂, from the density at the nucleus by a straight line that is fitted to the measured shifts of 27 sites. How well it ranks similar crystals hasn't been tested.", "Spin–orbit coupling is left out, which can move the gradients at and beside Sn. In our tests it moved some heavy elements' by next to nothing, and Bi's in Bi₂Se₃ by over half."], "values": {"sites": {"Sn1": {"isomer_shift_mm_per_s": 2.28, "quadrupole_splitting_mm_per_s": -1.86, "Vzz_1e21_V_per_m2": 22.5, "asymmetry": 0.03, "Vzz_axis": "along b"}, "Sn2": {"isomer_shift_mm_per_s": 2.38, "quadrupole_splitting_mm_per_s": -2.06, "Vzz_1e21_V_per_m2": 23.8, "asymmetry": 0.52, "Vzz_axis": "along b"}, "Sn3": {"isomer_shift_mm_per_s": 2.34, "quadrupole_splitting_mm_per_s": -1.71, "Vzz_1e21_V_per_m2": 20.3, "asymmetry": 0.3, "Vzz_axis": "along a"}}, "mean_isomer_shift_mm_per_s": 2.33}, "structure": {"cell": {"a": 4.734, "b": 4.896, "c": 9.222}, "sites": [["La", "2q", 0, 0, 0.2554], ["Cd", "1e", 0, 0.5, 0], ["Cd", "2t", 0.5, 0.5, 0.241], ["Sn", "1b", 0.5, 0, 0], ["Sn", "1d", 0.5, 0, 0.5], ["Sn", "1g", 0, 0.5, 0.5]], "relaxed_in": "r²SCAN", "starting_structure": "a calculated one, made by putting other elements into a structure from the Materials Project or the Crystallography Open Database and relaxing it with the learned potential PET-OMat"}, "ground_state": {"method": "r²SCAN", "program": "dft", "energy_above_hull_meV_per_atom": 63, "magnetic_order": "none"}, "notes_on_the_results": {"notes": ["By Löwdin's projections, Sn1's valence shell holds 1.59 s and 3.21 p electrons, of which the p orbital along the axis of Vzz holds 0.99 electrons, and the two across it 1.11 each on average; Sn2's valence shell holds 1.52 s and 2.80 p electrons, of which the p orbital along the axis of Vzz holds 0.79 electrons, and the two across it 1.00 each on average; Sn3's valence shell holds 1.54 s and 2.82 p electrons, of which the p orbital along the axis of Vzz holds 0.83 electrons, and the two across it 1.00 each on average. These counts move charge from anions to cations, so they compare only between sites with like neighbours, and to about 0.03 electron. In our tests such counts followed large changes of a gradient, but not always those of about 10%. In a few test crystals an s electron was worth about +3.6 mm/s of shift, and a p electron −0.4."]}, "run_times": {"this_property": ["r²SCAN single point with electric field gradients, 2 runs (8 atoms): 21 s (900 k-points) and 23 s (1,872 k-points) on 16 vCPUs (Intel Xeon).", "r²SCAN single point (8 atoms, 450 k-points): 33 s on 4 vCPUs (Intel Xeon).", "Together these used 14 vCPU-minutes."]}}